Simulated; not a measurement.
{"formula": "La4GaCBi", "space_group": "Cmcm", "property": "Bader charges", "method": {"name": "r²SCAN, with Bader's analysis of the density", "program": "our DFT code", "known_error": "In our tests on over 100 crystals, our DFT code's and VASP's mean charges of an element differed by 0.01 e in the median, and by about 0.3 e at most, in perchlorates, where our DFT code's match a calculation with all the electrons."}, "notes": ["Sites are numbered by element in the order of the structure's list, and are given only where an element's atoms differ by 0.05 e or more.", "A Bader charge is not an oxidation state: in a salt it's usually smaller, and in an alloy it also counts how the atoms share the space.", "Our own script averages the atoms' charges, and gives any maximum of the density on a bond between two like atoms of a non-metal or metalloid to those atoms.", "Electrons between the atoms, as in an electride, count as an atom's unless the density has a maximum there.", "The values leave out spin–orbit coupling."], "structure": {"cell": {"a": 7.117, "b": 17.078, "c": 7.132}, "sites": [["La", "4c", 0, 0.066, 0.25], ["La", "4c", 0, 0.4126, 0.25], ["La", "8d", 0.25, 0.25, 0], ["Ga", "4c", 0, 0.8838, 0.25], ["C", "4c", 0, 0.2727, 0.25], ["Bi", "4c", 0, 0.6093, 0.25]], "relaxed_in": "r²SCAN", "starting_structure": "a calculated one from the Alexandria database"}, "values": {"mean_charges_e": {"La": 1.4, "Ga": -1.92, "C": -1.95, "Bi": -1.75}, "charges_of_unlike_sites_e": {"La1": 1.36, "La2": 1.48, "La3": 1.39}, "mean_basin_volumes_Å3": {"La": 26.2, "Ga": 44.2, "C": 18.2, "Bi": 49.3}}, "ground_state": {"method": "r²SCAN", "program": "our DFT code", "energy_above_hull_meV_per_atom": 50, "magnetic_order": "none"}, "run_times": {"this_property": ["Our DFT code, r²SCAN single point with Bader charges (14 atoms, 200 k-points): 17 s on 16 vCPUs (Intel Xeon)."]}}